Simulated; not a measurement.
{"fragment": "CH3N", "formula": "CH3N", "face": "TaSi₂(10-12)", "about": "Part of a network of reactions for the thermal atomic layer deposition of TaSi2 on itself. The slab was cut from the crystal at rev-vdW-DF2's lattice (a = 4.800, c = 6.586 Å), and is 7.6 Å thick, with its lowest 52% of atoms held and Si outermost. In rev-vdW-DF2 it had the lowest surface energy of 24 endings of 6 low-index faces that aren't polar, each in its smallest cell, at chemical potentials midway between those of the film's equilibria with its two neighbouring solids. In rev-vdW-DF2's tests of this slab with Cl, CO and an adatom, a finer k-mesh than the energies' moved an energy of adsorption by up to 0.009 eV (0.6%), a wider cell (where the site was the same) by 0.01 eV (0.7%), and more held layers by 0.06 eV (3.8%), where the percentages are of those energies' mean size.", "method": "Plane-wave PAW DFT. rev-vdW-DF2 made the structures and vibrations, from starts that learned potentials proposed, and r²SCAN+rVV10, optB88-vdW and RPBE are single points on those structures. optB88-vdW is close kin to rev-vdW-DF2, so their agreement shows little, and RPBE has no dispersion, so it binds large fragments too weakly. A star marks what is adsorbed. Each fragment is alone in its cell on a clean face, where a film that grows is crowded and rough. Energies are electronic, with no zero-point energy unless they say so. The slab is Ta27Si60, with its lowest 45 atoms held, in a cell of 1.53 nm² by 22.5 Å, with a dipole correction. Its k-mesh is 2×2 shifted for structures and 3×3 shifted for energies, which are extrapolated from a Gaussian smearing of 0.2 eV. Each energy had a search for lower electronic states. rev-vdW-DF2's also tested for a magnet, and the other methods have spin only where it found one. Free molecules and solids were relaxed in rev-vdW-DF2 too, in cells and meshes of their own, and each method has one cutoff for them and the slab. Atoms count as bonded within 1.22 times the sum of their covalent radii plus 0.1 Å, and hollows of different stacking aren't told apart. Wavenumbers are with the slab held still, so by the reduced mass the stretch of a bond to one of its atoms is too low, by up to about half where that atom is much the lighter.", "search": "The learned potential PET-MAD relaxed 40 starts, which were made by docking it at random sites. It then tried 16 changes to the lowest. Another learned potential relaxed 96 more starts. DFT relaxed 2 of the proposed structures.", "known_errors": ["Against 9 binding energies of H, O and small molecules on Ru, Rh and Ir, derived from measurements, the mean absolute error was 0.33 eV (29% of the mean size) in rev-vdW-DF2, 0.49 (43%) in r²SCAN+rVV10, 0.33 (29%) in optB88-vdW and 0.29 (25%) in RPBE. In rev-vdW-DF2, all of them were too strong. RPBE's error is mostly that of NH₃ and two alkanes, which it binds too weakly or not at all. In rev-vdW-DF2, 7 differences between them of over 0.2 eV (0.61 on average) were 25% off, and 100% had the right sign. So rev-vdW-DF2 missed our pass mark (0.2 eV and 25%, with differences under 50% off and 85% right in sign). Trends between faces are barely tested. No measured case had a halogen, a precursor or a large ligand, or was on Mo or a compound.", "A random 75 early fragments were searched again, about three times as hard and from another seed. In rev-vdW-DF2 that found a state over 0.1 eV lower (3% of a mean formation energy) in 6 of them, by at most 0.8 eV. The larger ones among them had had about 50 to 65 starts on PET-MAD, where later ones have 112."], "first_starts_that_became_something_else_on_PET-MAD": {"CN* + 3 H*": 1}, "formation_energy_eV": {"reaction": "CH4(g) + NH3(g) → CH3N* + 2 H2(g)", "rev-vdW-DF2": -0.25, "r²SCAN+rVV10": -0.11, "optB88-vdW": -0.36, "RPBE": 0.66, "range": "1.02 eV, 296% of their mean size (0.25 eV without RPBE)", "signs": "differ, but only by RPBE's"}, "in_rev-vdW-DF2": {"bonded": "N to 1 Si and 2 Ta", "bonds_to_the_slab_Å": {"N5–Si(s)": [1.82], "N5–Ta(s)": [2.17, 2.27]}, "own_bonds_Å": {"C1–H2": 1.1, "C1–H3": 1.1, "C1–H4": 1.1, "C1–N5": 1.49}, "bader_charge_e": -1.27, "bader_charges_e": {"C1": 0.29, "H2": 0.02, "H3": 0.02, "H4": -0.0, "N5": -1.59}, "work_function_eV": {"clean": 4.94, "with_it": 4.74}, "d_band_centre_of_the_bonded_atoms_when_clean_eV": 0.59, "largest_move_of_a_slab_atom_Å": 0.71, "wavenumbers_cm-1": "155 195 230 332 364 527 987 1085 1101 1389 1417 1431 2889 2960 2986", "poses_and_their_eV_above_it_on_the_structures_mesh": [["N to 1 Si and 2 Ta", 0.0], ["N to 2 Si and 1 Ta", 0.16]], "structure_Å": "C1 0.00 0.00 1.45; H2 0.65 -0.63 2.07; H3 0.39 1.03 1.46; H4 -1.01 0.01 1.89; N5 -0.04 -0.51 0.05; Ta(s) -1.21 0.56 -1.57; Ta(s) 1.75 -0.57 -1.17; Si(s) -1.27 -1.83 -0.18"}, "run_times": ["a search for a fragment's poses with the learned potential PET-MAD (92 atoms): 155 s on 16 vCPUs (AMD EPYC).", "relaxations with a learned potential, and not DFT (92 atoms): 17 s on one shared H100.", "rev-vdW-DF2 relaxation of a slab, 3 runs (87 to 92 atoms): 36 to 116 s each on 16 vCPUs (AMD EPYC).", "rev-vdW-DF2 single point on a slab, with a search for lower electronic states, 3 runs (87 to 92 atoms): 24 to 279 s each on 16 vCPUs (AMD EPYC).", "r²SCAN+rVV10 single point on a slab, with a search for lower electronic states, 2 runs (87 to 92 atoms): 109 to 540 s each on 16 vCPUs (AMD EPYC, Intel Xeon).", "optB88-vdW single point on a slab, with a search for lower electronic states, 2 runs (87 to 92 atoms): 45 to 66 s each on 16 vCPUs (AMD EPYC).", "RPBE single point on a slab, with a search for lower electronic states, 2 runs (87 to 92 atoms): 39 to 51 s each on 16 vCPUs (AMD EPYC).", "rev-vdW-DF2 force constants of an adsorbate by finite differences in the DFT code (92 atoms): 832 s on 16 vCPUs (AMD EPYC)."]}